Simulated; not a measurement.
{"formula": "La3SnAs", "space_group": "Pnma", "property": "magnetic ground state among collinear orders", "method": {"name": "r²SCAN+rVV10", "program": "dft", "known_error": "On metals with no moment on V to Ni or in an f shell in our tests, it told rightly whether a magnet has a net moment or is an antiferromagnet in 4 of 7, gave moments to 7 of 18 that have no magnetic order, and made weak magnets' moments several times too large. Its competing phases and elements may have used any of our builds. Put on one zero, their energies agreed within 0.13 meV per atom in nine of ten, but about one magnetic run in fifty ended in another state."}, "notes": ["The moments are spins alone, and a site's is that within a sphere whose radius is about 0.4 of its atom's shortest bond.", "A label such as La1 counts that element's sites, in the structure's order.", "The values with spin–orbit coupling rest on a further run, with no atom moved and the spins started along c. All the others leave it out.", "The polarisation is averaged over about 0.1 eV."], "caution": "Some of these results are doubtful; see the notes after them.", "values": {"magnetic_order": "ferromagnetic", "kind_of_order_is_decided_in_this_method": false, "net_moment_μB_per_formula_unit": 0.88, "magnetisation_T": 0.064, "site_moments_μB": {"La1": 0.12, "La2": 0.08, "La3": 0.08, "Sn": -0.03}, "spin_polarisation_at_fermi_level_percent": 12, "with_spin_orbit": {"net_spin_moment_μB_per_formula_unit": 0.82}, "without_it_on_the_same_k_points": {"net_spin_moment_μB_per_formula_unit": 0.82}, "list_of_orders": [{"order": "parallel spins", "energy_meV_per_magnetic_atom": 0}, {"order": "no moments", "energy_meV_per_magnetic_atom": 20}]}, "structure": {"cell": {"a": 8.683, "b": 4.575, "c": 16.091}, "sites": [["La", "4c", 0.0177, 0.25, 0.1086], ["La", "4c", 0.1391, 0.25, 0.5288], ["La", "4c", 0.3217, 0.25, 0.7792], ["Sn", "4c", 0.4014, 0.25, 0.1818], ["As", "4c", 0.1932, 0.25, 0.9473]], "relaxed_in": "r²SCAN+rVV10", "starting_structure": "a calculated one from the Alexandria database"}, "ground_state": {"method": "r²SCAN+rVV10", "program": "dft", "energy_above_hull_meV_per_atom": 45}, "notes_on_the_results": {"notes": ["A rougher run with slight opposed spins ended close enough in energy to parallel spins that those may not be the lowest, so the kind of order isn't decided.", "By their coarse meshes of k-points, the list's energies can be several meV off.", "DFT often gives a metal weak moments that the real one lacks, so this one's may not be real.", "This is the lowest state found from nine collinear starts. The list's distances and energies, per La, are from rougher runs with fewer k-points, on the structure relaxed from parallel spins. With the two compared states relaxed and with the full k-points, the best other state lies 13.0 meV per La higher. One rougher run, whose opposed spins are slight within the atomic spheres, ended 4.5 meV per La above parallel spins, and isn't counted among the other states. So parallel spins may lead by less or not at all."]}}